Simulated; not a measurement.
{"title": "Y dissolved in Ta₂C", "series": ["Guests in Ta₂C, on the Ta site", "Y in conducting carbides, on a metal's site"], "method": "Plane-wave PAW DFT in our DFT code, in a neutral periodic cell of the ideal crystal, of fixed size, at 0 K, with no zero-point energy or spin–orbit coupling. The learned potentials PET-MAD-S 1.6 and PET-OMat-S 1.0 proposed starting structures, and give none of the values. r²SCAN relaxed them with quicker settings: a 2×2×2 k-mesh, a smearing of 0.2 eV, coarser grids, larger cores for a host's late metals, and plane waves that fade out around 390 eV. r²SCAN's energies are single points at those structures, on a 6×6×6 mesh (interpolated from a coarser one) with that cutoff at 390 eV and a search for lower electronic and magnetic states, and are extrapolated from a smearing of 0.1 eV to none. PBEsol, RPBE and optB86b-vdW gave single points on the coarse mesh, with spin only where r²SCAN has moments and with those structures stretched to each one's own lattice, and take r²SCAN's correction for the mesh. As a second code, VASP repeated r²SCAN's single points on the coarse mesh, at 600 eV and with its own PAW datasets, and takes the same correction. It's left out where its run seems to have lost the guest's moment, or didn't converge. Tantalum has 13 valence electrons.", "definitions": "A solution energy is that of putting one guest atom in the crystal, and is positive where that costs energy. The guest comes from hexagonal close-packed Y. A removed host atom goes to a reservoir at either of two limits. Each is where the host meets that pure element (body-centred cubic Ta; diamond) or, if that comes first, where the other element's vacancies cost nothing. Each method has its own limits, which are named as in r²SCAN. These are outer bounds, which ignore antisites, the host's other compounds and any that the guest would form. A relaxation volume is by how much the defect would swell the crystal at a fixed shape (which the bulk modulus also assumes), from the cell's pressure. The strain energy is roughly what that swelling would take off the solution energy, and hasn't been taken off. A route's highest saddle includes the making of any vacancy, and so is its activation energy in equilibrium, along its easiest direction. Routes and sites that aren't listed aren't compared, and may be lower.", "known_errors": "These solution energies haven't been checked against measurements. In compounds, activation energies were on average 51% off the measured ones, and 9 of 10 were too high. That misses our mark for the values. In tests, a final mesh 1.6 times as dense moved 9 solution energies by 0.03 eV on average (0.9% of their size, and 0.06 eV at most). Cells of twice the size moved 15 solution energies by 0.05 eV on average (1.4% of their size, and 0.19 eV at most). VASP in our DFT code's place moved 9 solution energies by 0.01 eV on average (0.3% of their size, and 0.03 eV at most).", "host": {"name": "Ta₂C", "structure": "anti-CdI₂ type", "space_group": "P-3m1 (164)", "r²SCAN lattice constants, Å": [3.11, 3.11, 4.942], "r²SCAN bulk modulus, GPa": 270, "supercell": "108 sites, at least 11.85 Å from their images", "formation energy, eV per atom": {"r²SCAN": -0.73, "PBEsol": -0.67, "RPBE": -0.66, "optB86b-vdW": -0.66, "r²SCAN in VASP": -0.73}, "r²SCAN mean Bader charges, e": {"Ta": 1.0, "C": -2.01}, "r²SCAN chemical potentials, in eV from the pure elements'": {"Ta-rich": {"Ta": 0.0, "C": -2.19}, "C-rich": {"Ta": -1.1, "C": 0.0}}}, "sites": {"on the Ta site": {"solution energy, eV": {"against pure Ta": {"r²SCAN": 2.0, "PBEsol": 2.07, "RPBE": 2.02, "optB86b-vdW": 1.92, "r²SCAN in VASP": 1.99}, "Ta-rich": {"r²SCAN": 2.0, "PBEsol": 2.07, "RPBE": 2.02, "optB86b-vdW": 1.92, "r²SCAN in VASP": 1.99}, "C-rich": {"r²SCAN": 0.9, "PBEsol": 1.07, "RPBE": 1.03, "optB86b-vdW": 0.93, "r²SCAN in VASP": 0.9}}, "agreement": "r²SCAN, PBEsol, RPBE and optB86b-vdW put its value against pure Ta from 1.92 to 2.07 eV, a spread of 7% of r²SCAN's value.", "in r²SCAN": {"guest's nearest atoms' distances, Å": {"C": [2.35, 2.35, 2.35], "Ta": [3.01, 3.01, 3.01]}, "guest's Bader charge, e": 1.51, "guest's Bader volume, Å³": 12.5, "guest's moment, μB": 0.0, "relaxation volume, Å³": 7.9, "those distances in the perfect crystal, Å": {"C": [2.19, 2.19, 2.19]}, "guest's distance from the site, Å": 0.12, "largest move of a host atom, Å": 0.09, "strain energy of the fixed cell, eV": 0.04, "atoms around the guest (x y z from it, Å)": "C 0.00 1.87 1.42; C -1.62 -0.93 1.42; C 1.62 -0.93 1.42; Ta 1.59 0.92 -2.38; Ta 0.00 -1.84 -2.38; Ta -1.59 0.92 -2.38; Ta -1.56 2.71 0.13; Ta -3.13 0.00 0.13; Ta 3.13 0.00 0.13; Ta 1.57 -2.71 0.13; Ta 1.56 2.71 0.13; Ta -1.57 -2.71 0.13; Ta -1.55 0.89 2.63; Ta 0.00 -1.79 2.63; Ta 1.55 0.89 2.63"}}}, "compared": {"Ta-rich": {"each route's highest saddle over the guest on its lowest site, eV": {"by Ta vacancies": {"r²SCAN": 8.6, "PBEsol": 8.66, "RPBE": 8.13, "optB86b-vdW": 8.38, "r²SCAN in VASP": 8.64}}}, "C-rich": {"each route's highest saddle over the guest on its lowest site, eV": {"by Ta vacancies": {"r²SCAN": 7.51, "PBEsol": 7.66, "RPBE": 7.14, "optB86b-vdW": 7.38, "r²SCAN in VASP": 7.55}}}}, "run_times": ["r²SCAN relaxation of the perfect supercell, in our DFT code (108 atoms): 64 s on 16 vCPUs (AMD EPYC).", "r²SCAN single points at the full cutoff, on the fine mesh with a search for lower electronic states, and on the coarse mesh, in our DFT code (108 atoms): 641 s on 16 vCPUs (AMD EPYC).", "single points in PBEsol, RPBE, optB86b-vdW, in our DFT code (108 atoms): 114 s on 8 vCPUs (AMD EPYC).", "relaxations of a reference crystal or molecule in each functional, in our DFT code, 8 runs (1 to 8 atoms): 4 to 23 s each on 8 vCPUs (AMD EPYC, Intel Xeon).", "a search for single sites' forms with the learned potential PET-OMat-S 1.0, which only proposes structures (108 atoms): 49 s on 4 vCPUs (AMD EPYC).", "r²SCAN relaxations of one site, in our DFT code (108 atoms): 95 s on 8 vCPUs (AMD EPYC 9755).", "r²SCAN single points at the full cutoff, on the fine mesh with a search for lower electronic states, and on the coarse mesh, in our DFT code (108 atoms): 29 s on one H100.", "single points in PBEsol, RPBE, optB86b-vdW, in our DFT code (108 atoms): 16 s on one H100."]}